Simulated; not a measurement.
{"formula": "TlPuTe2", "space_group": "R-3m", "property": "effective masses", "method": {"name": "r²SCAN+rVV10 without spin–orbit coupling or phonons, as the bare bands' conductivity masses, averaged over each edge's carriers at 300 K", "program": "The DFT code and BoltzTraP2 26.3.1", "known_error": "Our tests don't cover masses that fail their checks, or that are from a gap under 0.1 eV."}, "notes": ["In reality an actinide's 5f bands are much changed by spin–orbit coupling and by correlation, which are left out, so the figures for any edge that is made of them are only a rough guide.", "The remaining notes are on the crystal's structure and ground state.", "A partly filled 5f shell has several states in r²SCAN, and a calculation can end in one that is up to 0.1 eV per atom above the lowest, with another gap and another ranking of the magnetic orders.", "r²SCAN+rVV10 can choose the wrong magnetic order, or give one to a crystal that really has none."], "caution": "Some of these results are doubtful; see the notes after them.", "values": {"electron_mass_mₑ": null, "hole_mass_mₑ": null}, "structure": {"cell": {"a": 4.534, "c": 23.976}, "sites": [["Tl", "3a", 0, 0, 0], ["Pu", "3b", 0, 0, 0.5], ["Te", "6c", 0, 0, 0.2395]], "relaxed_in": "r²SCAN+rVV10", "starting_structure": "a calculated one, made by putting other elements into a structure from the Materials Project or the Crystallography Open Database and relaxing it with the learned potential PET-OMat"}, "ground_state": {"method": "r²SCAN+rVV10", "program": "dft", "energy_above_hull_meV_per_atom": 0, "magnetic_order": "ferromagnetic", "kind_of_order_is_decided_in_this_method": false}, "notes_on_the_results": {"notes": ["Carrier masses, by BoltzTraP2 on the DFT code's bands in r²SCAN+rVV10 without spin–orbit coupling, whose gap is 0.09 eV. They are averaged over the carriers in all of a band edge's valleys at 300 K, with one relaxation time, and over magnetic domains. Below, k is in the reciprocal axes of the conventional cell. The figures in these notes are only a guide, and aren't given as values.", "Electrons, whose edge lies at a point near k = (0.25, 0.25, 0): 6.44 mₑ in the ab plane and 16.8 along c, with a harmonic mean of 8.10. Their density-of-states mass, that of one band with both spins which would hold as many carriers as all their valleys do, is 10.7 mₑ. At the edge's own wavevector, the next band of its spin lies 0.10 eV higher. Among the states within 0.1 eV of the edge, that vertical distance falls to about 0.01 eV. The other spin's edge lies about 1.36 eV higher.", "Holes, whose edge lies at the zone-boundary point k = (0, 0, 1.5): 0.23 mₑ in the ab plane and 3.85 along c, with a harmonic mean of 0.34. Their density-of-states mass, that of one band with both spins which would hold as many carriers as all their valleys do, is 0.38 mₑ. At the edge's own wavevector, the next band of its spin lies 0.57 eV lower. Among the states within 0.1 eV of the edge, that vertical distance falls to about 0.49 eV. The other spin's edge lies about 0.25 eV lower.", "With a gap under 0.1 eV the masses are unsure, since a slight error in the levels could close it, or change a light mass greatly.", "The remaining notes are on the crystal's structure and ground state.", "The ground state's moments on plutonium are the spins alone, without the orbital moments that spin–orbit coupling brings. The real moments on plutonium, and their order, may be quite different, or they may vanish.", "The gap depends on the magnetic order: on the k-points of the final runs in r²SCAN+rVV10, an order with opposed spins at +2.4 meV per Pu has a gap about 0.4 eV wider than the given order's.", "A distortion to a lower symmetry strains the crystal by up to 1.1%, which is averaged out in the structure that is given.", "In r²SCAN+rVV10, a gap as narrow as this crystal's is often half the real one, or less."]}, "run_times": {"this_property": ["r²SCAN+rVV10 single point with band energies, 6 runs (4 atoms, 1,575 k-points, spin-polarised): from 2.0 min (bands at 115 k-points) to 2.9 min (bands at 256 k-points) on 16 vCPUs (Intel Xeon), summing to 14 min.", "BoltzTraP2, band interpolation and Boltzmann transport (4 atoms, 4 bands, 627 irreducible k-points): 9 s on 4 vCPUs (Intel Xeon).", "Together these used 3.8 vCPU-hours."]}}